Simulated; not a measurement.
{"formula": "AgAt", "space_group": "F-43m", "property": "refractive index and optical absorption", "method": {"name": "r²SCAN with spin–orbit coupling, by independent particles, with the shift that would give HSE06's gap without the coupling, and without excitons, local fields or phonons", "program": "dft", "known_error": "In our tests it missed 15 measured gaps of compounds of Tl, Pb or Bi by 0.4 eV on average, mostly too low, and eight refractive indices were 4% too high."}, "notes": ["Each transition is smeared by 0.1 eV, which limits how well an onset is placed.", "The remaining notes are on the crystal's structure and ground state.", "Nearly all the compounds of At from which the hull is built are copies of like elements' compounds, so a missing competing phase is likelier than usual.", "Spin–orbit coupling, left out unless a result names it, is strong in At. In our r²SCAN tests it raised four astatides' formation energies by 0.2 eV per At atom, lowered KAtF₄'s by as much, and narrowed the astatides' gaps by up to 0.9 eV.", "The ground state's two gaps alone don't show whether spin–orbit coupling has inverted the bands.", "With spin–orbit coupling a gap in r²SCAN+rVV10 is usually too narrow, unless the bands are inverted, so it needn't be nearer the real one than the gap without."], "caution": "Some of these results are doubtful; see the notes after them.", "values": {"refractive_index_at_long_wavelengths": 2.65, "electronic_permittivity": 7.01, "refractive_index_at_589_nm": 2.52, "abbe_number": null, "onset_of_direct_absorption_at_1_per_μm_eV": 0.71, "onset_above_band_gap_eV": 0.0, "onset_of_direct_absorption_at_10_per_μm_eV": 2.45, "direct_absorption_at_589_nm_per_μm": 8.5, "efficiency_of_an_ideal_solar_cell_0.5_μm_thick_by_direct_absorption_percent": 23.5}, "structure": {"cell": {"a": 6.697}, "sites": [["Ag", "4a", 0, 0, 0], ["At", "4c", 0.25, 0.25, 0.25]], "relaxed_in": "r²SCAN+rVV10", "starting_structure": "a guess, made by putting other elements into another crystal's structure, with its cell estimated from like compounds, by learned potentials and a fit to DFT's volumes"}, "ground_state": {"method": "r²SCAN+rVV10", "program": "dft", "energy_above_hull_meV_per_atom": 60, "magnetic_order": "none"}, "notes_on_the_results": {"notes": ["Every transition is moved up by 0.54 eV, which without the coupling would make the least direct gap 1.43 eV, as in HSE06. The coupling narrows r²SCAN's least direct gap by 0.71 eV, to 0.17 eV, which the shift makes 0.71 eV. It narrows r²SCAN's band gap by 0.72 eV, and the same change turns the 1.43 eV in HSE06 into 0.71 eV.", "Up to 8 eV, the mean ε₂, smoothed by 0.1 eV, has peaks of 4.3 at 3.4 eV, 7.9 at 5.6 eV and 7.1 at 6.9 eV.", "Light of 589 nm lies above the direct gap, so the index there is the real part of a complex one, which we haven't tested and which can change fast with the wavelength. The index rises by 0.0566 from 656 to 486 nm, for an Abbe number of 26.8, which doesn't count, since the crystal absorbs at or near those wavelengths.", "Sunlight (AM1.5G) offers 60.0 mA/cm² above the band gap of 0.71 eV, of which a film 500 nm thick on a mirror, with no reflection at its front, absorbs 58.6. With only the radiative loss of a perfect absorber with that gap, a film's efficiency would be 23.5%. That is as uncertain as the absorption near the edge.", "Without the coupling, by the same functional and shift, absorption would reach 1 per μm at 1.44 eV, which is 0.01 eV above its band gap of 1.43 eV; at 589 nm the absorption would be 6.0 per μm and the index 2.54; a film's efficiency would be 31.7%.", "The shift exceeds the unshifted direct gap with the coupling, so the strength of the absorption near the edge is uncertain.", "HSE06's own gap with the coupling is 0.56 eV, where this spectrum takes 0.71.", "The remaining notes are on the crystal's structure and ground state.", "The crystal lies 60 meV per atom above another structure of this formula, one built by analogy with a form of AgI, in space group P6_3mc.", "At its size, the gap in r²SCAN+rVV10 is typically 20 to 40% too narrow, by our tests, and can be under half the real one."]}, "run_times": {"this_property": ["r²SCAN single point, 2 runs (2 atoms): 2 s (5×5×5 k-mesh) and 3 s (8×8×8 k-mesh) on 4 vCPUs (Intel Xeon).", "r²SCAN single point with band energies, 2 runs (2 atoms, 7×7×7 k-mesh): 2 s (bands at 2 k-points) and 9 s (bands at 68 k-points) on 4 vCPUs (Intel Xeon).", "HSE06 single point (2 atoms, 6×6×6 k-mesh): 12 s on 16 vCPUs (Intel Xeon).", "r²SCAN+SOC single point with band energies (2 atoms, 6×6×6 k-mesh, with a search for the band edges over many further k-points): 15 s on 4 vCPUs (Intel Xeon).", "r²SCAN+SOC ground state and band symmetries (2 atoms, 6×6×6 k-mesh): 11 s on 16 vCPUs (Intel Xeon).", "r²SCAN+SOC single point with independent-particle optics (2 atoms, 7×7×7 k-mesh, 35×35×35 k-mesh for the optics, 28 empty bands): 4.6 min on 16 vCPUs (Intel Xeon).", "r²SCAN single point with independent-particle optics, 2 runs (2 atoms, 14 empty bands): 22 s (432 k-points, k·p interpolation between the k-points) and 3.4 min (7×7×7 k-mesh, 35×35×35 k-mesh for the optics) on 4 vCPUs (Intel Xeon).", "Together these used 97 vCPU-minutes."]}}